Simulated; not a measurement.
{"formula": "BiCu3O2(SeO3)2Cl", "space_group": "Pmn2_1", "property": "the electronic and static permittivities, Born charges and optical vibrations at Γ", "method": {"name": "the dielectric response, starting from the crystal as relaxed in PBE+D3", "program": "our DFT code", "run_in": "PBE+D3", "as_run": ["Our DFT code calculated the response to a field and the vibrations at Γ by perturbation theory in PBE+D3, for the relaxed crystal, in its magnetic order."], "by_quantity": ["birefringence: PBE+D3, of the electrons alone, at long wavelengths; in size", "refractive index: PBE+D3, of the electrons alone, at long wavelengths"], "in_general": "Perturbation theory gives the electronic permittivity and, except in most magnets, the Born charges. Where it can't take the ground state's functional, another stands in. Harmonic vibrations give the ions' part. Against measurements, r²SCAN's electronic permittivity was typically 5% off (HSE06's 2%), at worst 31% high or 66% low, and the top frequency 3%. Across 120 crystals, r²SCAN's static permittivity was typically 4% off below 20, and 21% above. Our DFT code gives the electrons' response and force constants. A repeat uses VASP. Our own scripts take slopes where runs give only forces or Berry phases, impose symmetry and sum rules, find the modes, and apply Gonze and Lee's formulas."}, "notes": ["Our DFT code calculated the response to a field and the vibrations at Γ by perturbation theory in PBE+D3, for the relaxed crystal, in its magnetic order."], "caution": "Some of these results are doubtful; see the notes after them.", "structure": {"cell": {"a": 6.368, "b": 7.23, "c": 9.711}, "sites": [["Bi", "2a", 0, 0.2494, 0], ["Cu", "2a", 0, 0.7076, 0.0017], ["Cu", "4b", 0.2429, 0.4911, 0.2582], ["Se", "2a", 0, 0.8935, 0.3079], ["Se", "2a", 0, 0.897, 0.6931], ["Cl", "2a", 0, 0.3446, 0.473], ["O", "2a", 0, 0.5094, 0.138], ["O", "2a", 0, 0.5118, 0.866], ["O", "2a", 0, 0.9153, 0.1323], ["O", "2a", 0, 0.9156, 0.8685], ["O", "4b", 0.2104, 0.7493, 0.6653], ["O", "4b", 0.2127, 0.7466, 0.3326]], "relaxed_in": "PBE+D3", "starting_structure": "a measured one from the Crystallography Open Database"}, "values": {"electronic_permittivity": 6.73, "static_permittivity": null, "refractive_index": 2.595, "birefringence": 0.448, "lowest_optical_vibration_at_Γ_in_cm⁻¹": -27, "highest_vibration_at_Γ_without_the_longitudinal_shift_in_cm⁻¹": 780, "highest_vibration_at_Γ_with_the_longitudinal_shift_in_cm⁻¹": 780}, "notes_on_the_results": {"notes": ["Electronic permittivity ε∞, with the ions held: 6.91 along a, 5.50 along b and 7.80 along c, with a mean of 6.73. Well below the gap and above the vibrations, the mean gives a refractive index of 2.595, and the birefringence is 0.448. Light that passes straight through the layers has indices of 2.628 and 2.792, which differ by 0.164. In PBE+D3, whose gaps are usually too narrow, the least direct gap is only 0.70 eV, and spin–orbit coupling is left out, so the index and the figures that follow from it may be far off.", "Born charges in e, as means over directions, with their range over an element's sites: Bi +4.99, Cu +1.65 to +1.66, Se +2.73 to +2.78, Cl −1.55, O −1.84 to −1.53.", "The static permittivity is too unsure to count as a result. A polar vibration, at 27i cm⁻¹, is too near zero to tell whether the crystal would distort, since for such a vibration a real frequency under 31 cm⁻¹ can't be told from an imaginary one. From the electrons and the real vibrations alone, the static permittivity would be 121 along a, 11.6 along b and 21.1 along c, with a mean of 51.4.", "Optical vibrations at Γ, without the longitudinal shift, run from 27i to 780 cm⁻¹, and number 87. The lowest one's kinetic energy is 95% O, and the highest one's 90% O and 10% Se. With the field that a long polar wave brings, the highest frequency in any direction is 780 cm⁻¹.", "By site, the lowest vibration's kinetic energy is 31% O5, 30% O6, 17% O3 and 16% O4."], "on_the_method": {"caveats": ["In PBE+D3, whose gaps are usually too narrow, the least direct gap is only 0.70 eV, and spin–orbit coupling is left out, so the index and the figures that follow from it may be far off.", "The static permittivity is too unsure to count as a result. A polar vibration, at 27i cm⁻¹, is too near zero to tell whether the crystal would distort, since for such a vibration a real frequency under 31 cm⁻¹ can't be told from an imaginary one."]}}, "run_times": {"this_calculation": ["Our DFT code, PBE+D3 DFPT Γ-point phonons, permittivity and Born charges with their ground state (60 atoms, 48 k-points, 192-point k-mesh for the field's response in a reduced basis, spin-polarised): 13 h on 32 vCPUs (AMD EPYC)."]}}